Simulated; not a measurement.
{"formula": "Y5AuSn3", "space_group": "P6_3/mcm", "property": "Mössbauer parameters", "of": {"nucleus": "119Sn"}, "method": {"name": "r²SCAN", "program": "dft", "known_error": "These runs use the DFT code's usual PAW data, as the ground state did."}, "notes": ["The parameters are for atoms at rest. Velocities are for the γ ray of 23.87 keV. The splitting has the sign of eQVzz, for the excited level's tabulated quadrupole moment Q of −132 mb (Stone, IAEA, INDC(NDS)-0833, 2021).", "The hyperfine field rests on the calculated magnetic order, leaves out its orbital and dipolar parts, and isn't given as a value. At Sb in Pd₂MnSb it was 15% too large (Phys. Rev. C 13, OSTI 7362589).", "The isomer shift is against CaSnO₃ or SnO₂, from the density at the nucleus by a straight line that is fitted to the measured shifts of 27 sites. How well it ranks similar crystals hasn't been tested.", "Spin–orbit coupling is left out, which can move the gradients at and beside Au and Sn. In our tests it moved some heavy elements' by next to nothing, and Bi's in Bi₂Se₃ by over half.", "The gradients are those of the magnetic state, whose order, uneven filling of the orbitals or slight distortion can give a site a gradient or an asymmetry that the structure's symmetry forbids."], "caution": "The crystal's structure or ground state is in some doubt; see the notes after the results.", "values": {"sites": {"Sn": {"isomer_shift_mm_per_s": 1.8, "quadrupole_splitting_mm_per_s": -0.92, "Vzz_1e21_V_per_m2": 11.1, "asymmetry": 0.12, "Vzz_axis": "along c", "contact_hyperfine_field_T": null}}}, "structure": {"cell": {"a": 9.152, "c": 6.703}, "sites": [["Y", "4d", "1/3", "2/3", 0], ["Y", "6g", 0.2644, 0, 0.25], ["Au", "2b", 0, 0, 0], ["Sn", "6g", 0.6114, 0, 0.25]], "relaxed_in": "r²SCAN", "starting_structure": "a guess, made by putting other elements into another crystal's structure, and relaxing or resizing it with learned potentials"}, "ground_state": {"method": "r²SCAN", "program": "dft", "energy_above_hull_meV_per_atom": 15, "magnetic_order": "ferromagnetic", "kind_of_order_is_decided_in_this_method": false}, "notes_on_the_results": {"notes": ["At Sn the calculation gives a contact hyperfine field of −8.7 T, counted as positive along the crystal's net spin moment.", "By Löwdin's projections in the DFT code, Sn's valence shell holds 1.38 s and 3.32 p electrons, of which the p orbital along the axis of Vzz holds 1.04 electrons, and the two across it 1.14 each on average. These counts move charge from anions to cations, so they compare only between sites with like neighbours, and to about 0.03 electron. In our tests an imbalance of under 0.2 electron followed the gradient poorly. In a few test crystals an s electron was worth about +3.6 mm/s of shift, and a p electron −0.4.", "The remaining notes are on the crystal's structure and ground state.", "The magnetic order is undecided, since the lowest states are too close to rank with confidence. DFT often gives a metal weak moments that the real one lacks, so this one's may not be real."]}, "run_times": {"this_property": ["r²SCAN single point with electric field gradients (18 atoms, 490 k-points, spin-polarised): 4.9 min on 16 vCPUs (Intel Xeon).", "r²SCAN single point with electric field gradients on a coarser k-mesh as a check (18 atoms, 288 k-points, spin-polarised): 13 min on 4 vCPUs (Intel Xeon).", "r²SCAN single point, 2 runs (18 atoms, 288 k-points, spin-polarised): 74 s to 3.6 min each on 16 vCPUs (AMD EPYC).", "Together these used 3.4 vCPU-hours."]}}